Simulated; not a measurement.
{"property": "hyperfine couplings of a paramagnetic defect, as ESR and ENDOR would see them", "host": "rutile GeO₂", "formula": "GeO2", "defect": "Rh on a site of Ge", "symbol": "Rh_Ge", "charge": 1, "spin_S": "1", "method": "Every coupling is calculated by DFT, and not measured, in the plane-wave PAW program VASP 6.6.1 (a patched build), with the tensors as in Szász, Hornos, Marsman and Gali (Phys. Rev. B 88, 075202). Each is under its method's name: the screened hybrid HSE06; DD-PBE0, an unscreened hybrid with a share of 1/ε∞ = 0.249 of exact exchange (with ε∞ from r²SCAN in our DFT code); the meta-GGA r²SCAN; or the GGA PBEsol. With less exact exchange a trapped carrier tends to spread further. The cell has 144 sites, on r²SCAN's lattice from our DFT code, with the Γ point alone, a cutoff of 400 eV and the PAW files Ge_d_GW, O and Rh_sv_GW. The starting structure and the spin came from an earlier search over sites, shapes and spins, in r²SCAN and HSE06 in our DFT code. HSE06 relaxed it at that spin, aiming at forces under 0.05 eV/Å. Each method was then made self-consistent at that one structure and spin, from HSE06's orbitals. The contact term includes VASP's perturbative term for the core's polarisation at O and Rh, which VASP finds with a GGA's potential in every method. It leaves out the frozen core's polarisation at Ge. No zero-field splitting is given, since this method can't give one for spins on heavier atoms or on separate anions. The calculation is scalar-relativistic, with no spin–orbit coupling, and so has no g shift and no orbital term. It has no vibrations either. Nuclear spins, moments and abundances are from EasySpin's table, after Stone (IAEA INDC(NDS)-0658 and 0650).", "lab_check": "For transition-metal guests' own nuclei, the method missed its check against 28 measured couplings: HSE06's median error in a coupling's size was 39%, with 8 within 30%. DD-PBE0's was 39%, r²SCAN's 51% and PBEsol's 48%. Even the 16 d³ and d⁵ ions of V to Fe, which have little orbital moment, were all too small in size in HSE06, by 30 to 57%. The 5 d⁷ and d⁸ ions of Co, Ni and Cu, whose orbital term is left out, were all too large, by 15 to 216%. For nuclei other than transition-metal guests' own, the method passed its check against 73 measured couplings of 45 centres: HSE06's median error in a coupling's size was 7%, with 65 within 30%. DD-PBE0's was 7%, r²SCAN's 10% and PBEsol's 19%. HSE06's median error in 16 measured quadrupole couplings' sizes was 8%, and 58 of 71 centres had the point group of their source's model. Signs weren't checked, and many of the measured values were read from abstracts or from others' tables. Another 8 measured centres have no finished calculation.", "known_error": "In tests in HSE06 on a few centres, the largest coupling of the atom with the most spin changed by up to 7% in a cell twice as large (5 centres, in SiC, AlN, Si₃N₄ and HfO₂), by up to 3% with a higher cutoff and finer grids (9 centres), and by under 1% when relaxed further (10). In the first two of those tests, weaker couplings changed by up to 11% and 6%. All of those were at the Γ point. For five more centres in smaller cells of InGaZnO₄, In₂O₃ and ZnO, three of them at a mean-value point, the higher cutoff and finer grids changed none by over 4%. In narrower gaps the spin reaches further, and the errors are larger: for Se⁺ in Si, in PBEsol, 512 sites on a mesh changed the nearest Si's coupling by about 20%, and a weaker one by over a factor of two. Each PAW file was tested on a few small radicals or free ions, against all-electron X2C in PySCF in the same functional, with the coupling's operator by our own code. Each isotope below has VASP's error in a for the worst test with s-like spin, and for the worst with pure p or d spin, whose a comes from polarisation alone, where there was such a test. Those errors are percentages of the all-electron HSE06 value, and a positive one lies on the side away from zero. With p or d spin, much of r²SCAN's and PBEsol's difference from HSE06 in a is this error in the core's treatment, so b and the atoms' spins compare the functionals more fairly. The field gradients weren't tested in that way. Quadrupole couplings of B, Zn, Ga, Ge and In may be somewhat off. Searching 47 defects again, with three times the random moves, found a state that was over 0.1 eV lower at 5 of their 154 stable charges (3%), all in oxides.", "definitions": "Couplings are for H = S·A·I, with the state's whole spin S, and include the sign of the isotope's magnetic moment. The isotropic part a is the contact term. The axial part b is half of the dipolar principal value of largest size, so an axial tensor has a + 2b along its axis and a − b across it. At g = 2, 28.0 MHz splits a line by 1 mT. Vzz is the electric field gradient's principal value of largest size, and η is |Vxx − Vyy|/|Vzz|. In the methods other than HSE06, b and Vzz are from the principal values whose axes lie nearest to HSE06's. An atom's spin is the net spin, in electrons, of all the space that is nearer to it than to any other atom, so a vacancy's is shared among its neighbours. The parts by angular momentum are those within its PAW sphere, which misses much of a diffuse orbital and can take in some of a neighbour's. Places are in Å from the defect's middle. They and the axes are in the Cartesian frame of the primitive cell below. A small v is a vacancy.", "notes": ["Spin lies in the d shell of Rh. Except in high-spin d⁵ and octahedral d³, the missing orbital term can change its couplings by up to a factor of three, or even their sign."], "structure_in_HSE06": {"in_words": "One Rh lies on a 6-fold site of Ge, with 6 O at 1.91 to 1.92 Å.", "atoms_as_element_x_y_z_spin": ["Rh 0.00 0.00 0.00 1.09", "O 0.86 -0.86 1.48 0.15", "O 0.86 -0.86 -1.48 0.15", "O -0.86 0.86 1.48 0.15", "O -0.86 0.86 -1.48 0.15", "O 1.35 1.36 0.00 0.10", "O -1.36 -1.36 0.00 0.10"]}, "spin_on_all_atoms_by_element": {"HSE06": {"Ge": -0.01, "O": 0.93, "Rh": 1.09}, "DD-PBE0": {"Ge": -0.01, "O": 0.92, "Rh": 1.09}, "r²SCAN": {"Ge": -0.01, "O": 1.02, "Rh": 1.0}, "PBEsol": {"Ge": 0.0, "O": 1.09, "Rh": 0.91}}, "isotopes": {"¹⁰³Rh": {"I": "1/2", "γ/2π_MHz/T": -1.348, "natural_abundance_percent": 100.0, "tests_on_radicals": {"with pure d spin": {"all_electron_a_in_HSE06_MHz": 95.3, "VASP's_error_percent": {"HSE06": 2, "r²SCAN": 7, "PBEsol": 1}}}}, "¹⁷O": {"I": "5/2", "γ/2π_MHz/T": -5.774, "Q_barn": -0.0256, "natural_abundance_percent": 0.038, "tests_on_radicals": {"with s-like spin": {"all_electron_a_in_HSE06_MHz": -275, "VASP's_error_percent": {"HSE06": 3, "r²SCAN": 15, "PBEsol": 6}}, "with pure p spin": {"all_electron_a_in_HSE06_MHz": -58.8, "VASP's_error_percent": {"HSE06": 5, "r²SCAN": 69, "PBEsol": 19}}, "VASP's_error_in_b_in_HSE06_percent": 2}}, "⁷³Ge": {"I": "9/2", "γ/2π_MHz/T": -1.49, "Q_barn": -0.19, "natural_abundance_percent": 7.73, "tests_on_radicals": {"with s-like spin": {"all_electron_a_in_HSE06_MHz": -209, "VASP's_error_percent": {"HSE06": -3, "r²SCAN": -4, "PBEsol": 0}}, "with pure p spin": {"all_electron_a_in_HSE06_MHz": -60.2, "VASP's_error_percent": {"HSE06": -12, "r²SCAN": -18, "PBEsol": 1}}, "VASP's_error_in_b_in_HSE06_percent": -1}}}, "about_the_shells": "No symmetry was imposed on the runs. The approximate point group has those of the crystal's operations that keep the nearby atoms within 0.07 Å (0.2 Å in a flexible network, if its bonds match), and the main spins and their couplings within 15%, in HSE06 or on a mesh if one was run. Spins and tensors are averaged over it, since the supercell and its k-point often have less symmetry than the defect. Where they split like nuclei by more than that, the group found is too low. A shell is the nuclei of one element that lie about as far from the defect's middle and whose principal values match within about 5% of the largest, by symmetry or by chance. Its values are their mean, and its place, neighbours and axis are those of one of them. Only the defect's own atoms, those with the most spin and the most strongly coupled are given, and none that lies nearly as close to the defect's image in the next cell. The values are for one frozen structure, whose spin can be gathered on fewer atoms than ESR finds. A real centre that hops or tunnels between like distortions shows their average, and one on another of the host's sites may differ.", "approximate_point_group": "D2h", "shells": [{"nucleus": "¹⁰³Rh", "count": 1, "role": "the defect's own and the one with the most spin in HSE06", "place_Å": "0.00 0.00 0.00", "neighbours": "6 O at 1.91 to 1.92 Å", "spin_on_each_atom": {"HSE06": 1.088, "DD-PBE0": 1.091, "r²SCAN": 0.998, "PBEsol": 0.913}, "spin_in_its_sphere_in_HSE06": {"s": 0.003, "d": 1.088, "f": -0.002}, "isotropic_a_MHz": {"HSE06": 37.6, "DD-PBE0": 38.6, "r²SCAN": 33.3, "PBEsol": 23.1}, "core's_part_of_a_in_HSE06_MHz": 12.2, "axial_b_MHz": {"HSE06": -10.4, "DD-PBE0": -10.5, "r²SCAN": -9.13, "PBEsol": -8.91}, "principal_values_in_HSE06_MHz": [48.5, 47.5, 16.7], "axis_of_b_in_HSE06": "0.71 0.71 0.00"}, {"nucleus": "¹⁷O", "count": 4, "place_Å": "0.86 -0.86 1.48", "from_the_nearest_atom_with_the_most_spin_Å": 1.91, "neighbours": "2 Ge at 1.89 to 1.95 Å and 1 Rh at 1.91 Å", "spin_on_each_atom": {"HSE06": 0.153, "DD-PBE0": 0.152, "r²SCAN": 0.157, "PBEsol": 0.163}, "spin_in_its_sphere_in_HSE06": {"s": 0.003, "p": 0.13}, "isotropic_a_MHz": {"HSE06": -8.11, "DD-PBE0": -8.0, "r²SCAN": -10.6, "PBEsol": -4.01}, "core's_part_of_a_in_HSE06_MHz": 11.1, "axial_b_MHz": {"HSE06": -14.0, "DD-PBE0": -14.0, "r²SCAN": -13.8, "PBEsol": -13.4}, "principal_values_in_HSE06_MHz": [-36.1, 6.44, 5.38], "axis_of_b_in_HSE06": "0.71 0.71 0.00", "quadrupole_coupling_eQVzz/h_MHz": {"HSE06": 5.38, "DD-PBE0": 5.37, "r²SCAN": 5.25, "PBEsol": 5.24}, "η_in_HSE06": 0.41}, {"nucleus": "¹⁷O", "count": 2, "place_Å": "-1.36 -1.36 0.00", "from_the_nearest_atom_with_the_most_spin_Å": 1.92, "neighbours": "2 Ge at 1.90 to 1.91 Å and 1 Rh at 1.92 Å", "spin_on_each_atom": {"HSE06": 0.104, "DD-PBE0": 0.104, "r²SCAN": 0.115, "PBEsol": 0.118}, "spin_in_its_sphere_in_HSE06": {"s": 0.001, "p": 0.084}, "isotropic_a_MHz": {"HSE06": -3.2, "DD-PBE0": -3.09, "r²SCAN": -6.18, "PBEsol": -1.37}, "core's_part_of_a_in_HSE06_MHz": 7.22, "axial_b_MHz": {"HSE06": -7.51, "DD-PBE0": -7.5, "r²SCAN": -7.7, "PBEsol": -7.73}, "principal_values_in_HSE06_MHz": [-18.2, 6.5, 2.12], "axis_of_b_in_HSE06": "0.71 -0.71 0.00", "quadrupole_coupling_eQVzz/h_MHz": {"HSE06": 7.19, "DD-PBE0": 7.17, "r²SCAN": 6.91, "PBEsol": 6.81}, "η_in_HSE06": 0.48}, {"nucleus": "⁷³Ge", "count": 2, "place_Å": "0.00 0.00 2.93", "from_the_nearest_atom_with_the_most_spin_Å": 2.93, "neighbours": "6 O at 1.85 to 1.91 Å", "spin_on_each_atom": {"HSE06": -0.004, "DD-PBE0": -0.004, "r²SCAN": -0.004, "PBEsol": -0.003}, "spin_in_its_sphere_in_HSE06": {"s": -0.002, "p": -0.003}, "isotropic_a_MHz": {"HSE06": 3.25, "DD-PBE0": 3.21, "r²SCAN": 4.11, "PBEsol": 3.68}, "axial_b_MHz": {"HSE06": -0.05, "DD-PBE0": -0.05, "r²SCAN": -0.04, "PBEsol": -0.04}, "principal_values_in_HSE06_MHz": [3.34, 3.26, 3.14], "quadrupole_coupling_eQVzz/h_MHz": {"HSE06": 19.2, "DD-PBE0": 19.2, "r²SCAN": 18.2, "PBEsol": 18.2}, "η_in_HSE06": 0.68}, {"nucleus": "¹⁷O", "count": 4, "place_Å": "1.35 1.35 2.87", "from_the_nearest_atom_with_the_most_spin_Å": 3.45, "neighbours": "3 Ge at 1.88 to 1.91 Å", "spin_on_each_atom": {"HSE06": 0.007, "DD-PBE0": 0.007, "r²SCAN": 0.009, "PBEsol": 0.01}, "spin_in_its_sphere_in_HSE06": {"p": 0.006}, "isotropic_a_MHz": {"HSE06": -1.72, "DD-PBE0": -1.72, "r²SCAN": -2.1, "PBEsol": -2.23}, "core's_part_of_a_in_HSE06_MHz": 0.51, "axial_b_MHz": {"HSE06": -0.58, "DD-PBE0": -0.57, "r²SCAN": -0.57, "PBEsol": -0.54}, "principal_values_in_HSE06_MHz": [-2.87, -1.58, -0.7], "axis_of_b_in_HSE06": "0.42 0.42 0.81", "quadrupole_coupling_eQVzz/h_MHz": {"HSE06": 8.05, "DD-PBE0": 8.04, "r²SCAN": 7.85, "PBEsol": 7.79}, "η_in_HSE06": 0.08}, {"nucleus": "¹⁷O", "count": 8, "place_Å": "-3.55 -0.85 1.43", "from_the_nearest_atom_with_the_most_spin_Å": 3.92, "neighbours": "3 Ge at 1.88 to 1.90 Å", "spin_on_each_atom": {"HSE06": 0.005, "DD-PBE0": 0.005, "r²SCAN": 0.007, "PBEsol": 0.009}, "spin_in_its_sphere_in_HSE06": {"p": 0.005}, "isotropic_a_MHz": {"HSE06": -0.53, "DD-PBE0": -0.53, "r²SCAN": -0.74, "PBEsol": -0.53}, "core's_part_of_a_in_HSE06_MHz": 0.42, "axial_b_MHz": {"HSE06": -0.66, "DD-PBE0": -0.66, "r²SCAN": -0.8, "PBEsol": -0.85}, "principal_values_in_HSE06_MHz": [-1.85, 0.17, 0.1], "axis_of_b_in_HSE06": "0.94 0.17 -0.31", "quadrupole_coupling_eQVzz/h_MHz": {"HSE06": 7.97, "DD-PBE0": 7.96, "r²SCAN": 7.77, "PBEsol": 7.71}, "η_in_HSE06": 0.12}, {"nucleus": "⁷³Ge", "count": 4, "place_Å": "-2.23 -2.22 1.46", "from_the_nearest_atom_with_the_most_spin_Å": 3.47, "neighbours": "6 O at 1.85 to 1.90 Å", "spin_on_each_atom": {"HSE06": 0.0, "DD-PBE0": 0.0, "r²SCAN": 0.0, "PBEsol": 0.001}, "spin_in_its_sphere_in_HSE06": {"s": -0.001, "p": -0.001, "d": 0.001}, "isotropic_a_MHz": {"HSE06": 1.15, "DD-PBE0": 1.14, "r²SCAN": 1.09, "PBEsol": 0.62}, "axial_b_MHz": {"HSE06": -0.08, "DD-PBE0": -0.08, "r²SCAN": -0.07, "PBEsol": -0.08}, "principal_values_in_HSE06_MHz": [1.25, 1.21, 1.0], "axis_of_b_in_HSE06": "-0.57 -0.57 0.59", "quadrupole_coupling_eQVzz/h_MHz": {"HSE06": 15.8, "DD-PBE0": 15.8, "r²SCAN": 14.7, "PBEsol": 14.4}, "η_in_HSE06": 0.32}, {"nucleus": "⁷³Ge", "count": 4, "place_Å": "2.23 -2.23 1.44", "from_the_nearest_atom_with_the_most_spin_Å": 3.47, "neighbours": "6 O at 1.87 to 1.95 Å", "spin_on_each_atom": {"HSE06": -0.002, "DD-PBE0": -0.002, "r²SCAN": -0.002, "PBEsol": -0.001}, "spin_in_its_sphere_in_HSE06": {"s": -0.001, "p": -0.002}, "isotropic_a_MHz": {"HSE06": 0.97, "DD-PBE0": 0.95, "r²SCAN": 1.23, "PBEsol": 1.16}, "axial_b_MHz": {"HSE06": -0.03, "DD-PBE0": -0.03, "r²SCAN": -0.03, "PBEsol": -0.02}, "principal_values_in_HSE06_MHz": [1.01, 0.99, 0.92], "quadrupole_coupling_eQVzz/h_MHz": {"HSE06": 19.5, "DD-PBE0": 19.5, "r²SCAN": 17.9, "PBEsol": 17.4}, "η_in_HSE06": 0.86}], "agreement_between_methods": {"about": "Each is against HSE06. The overlap is 1 − Σ|s − s′|/Σ(|s| + |s′|) over all atoms, and is 1 where their spins are the same. The counts and the mean are over the shells above that have a principal value of 5 MHz or more in HSE06, and the mean is of the changes' sizes, in the principal value whose axis lies nearest to that of HSE06's largest. DD-PBE0 has nearly HSE06's share of exact exchange in this host, so their agreement is little test.", "DD-PBE0": {"overlap_of_the_atoms'_spins": 1.0, "shells_with_the_same_sign_of_a": "3 of 3", "same_strongest_shell": true, "mean_change_in_the_largest_principal_value_percent": 1}, "r²SCAN": {"overlap_of_the_atoms'_spins": 0.95, "shells_with_the_same_sign_of_a": "3 of 3", "same_strongest_shell": true, "mean_change_in_the_largest_principal_value_percent": 12}, "PBEsol": {"overlap_of_the_atoms'_spins": 0.91, "shells_with_the_same_sign_of_a": "3 of 3", "same_strongest_shell": true, "mean_change_in_the_largest_principal_value_percent": 18}}, "host_crystal": {"space_group": "P4_2/mnm", "primitive_cell_Å": ["0.0000 0.0000 2.8701", "4.4116 0.0000 0.0000", "0.0000 4.4116 0.0000"], "supercell_matrix": [[3, 0, 2], [-3, 2, 0], [-3, 0, 2]], "nearest_image_Å": 12.3}, "run_times": ["a rough start in PBEsol or PBEsol+U, an HSE06 relaxation, and the couplings in HSE06 and then in the three other methods, in VASP (144 atoms): 5,358 s on 16 vCPUs (AMD EPYC)."]}